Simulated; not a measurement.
{"title": "Selective deposition: binding and first reactions of SiMe₃(NMe₂) [(dimethylamino)trimethylsilane] on methylated amorphous SiO₂ (a model of SiOCH), with 2.8 Si–CH₃ and 1.4 OH per nm²", "notation": "A star marks what is bound to the surface. Me is methyl and NMe₂ is dimethylamido.", "series": [{"series": "Selective deposition: SiMe₃(NMe₂) [(dimethylamino)trimethylsilane] on each surface", "what_changes": "the surface"}, {"series": "Selective deposition: each inhibitor on methylated amorphous SiO₂ (a model of SiOCH), with 2.8 Si–CH₃ and 1.4 OH per nm²", "what_changes": "the inhibitor"}], "method": {"slab": "The slab was cut from a glass that the learned potential PET-MAD-S 1.6 quenched from the melt, and that r²SCAN+rVV10 relaxed to zero stress. Its lower part is held, and the cut bonds there are capped with H or OH. That potential chose which silanols to condense, and CH₃ then took the place of four of the six OH that were left. One OH lies in the open, and the other is sheltered, on a Si that also bears a CH₃. r²SCAN+rVV10 relaxed that, and found none of a learned potential's annealed forms lower. For this record DFT relaxed all but the 34 held atoms of the slab's 109 (Si₂₉C₄H₂₀O₅₆), in a periodic cell of 12.05 by 12.04 Å at 91° (1.45 nm²) that is 32.5 Å high.", "dft": "Plane-wave PAW DFT, with a cutoff of 540 eV (around which the plane waves fade out), the Γ point alone, Gaussian smearing of 0.01 eV and a dipole correction. Each gas is one molecule in a box, at the same cutoff. Structures were converged on r²SCAN+rVV10's own forces, to 0.03 eV/Å unless a doubt says otherwise, by our optimiser, in which a learned potential only chooses the next point. Each energy is then a single point with a search for lower electronic states, magnetic ones included. The values in HSE06-D3(BJ), optB88-vdW, rev-vdW-DF2 and ωB97M-V are such single points on r²SCAN+rVV10's structures, and not those methods' own minima or saddles.", "search_for_poses": "Poses of the whole molecule were proposed by the learned potential PET-MAD-S 1.6.0 and another learned potential, from 240 starts and by brief heating. DFT relaxed 7 of the lowest. The bound state is the lowest that stayed whole, of those and of the reactions' own starts, and a lower one may exist.", "search_for_reactions": "The sorts of reaction were chosen by rule, from the molecule's groups and the face's sites. Each was searched with the potential PET-MAD (PET-MAD-S 1.6, learned from r²SCAN without spin), with D3(BJ) added, from many docked starts at a few sites of each kind and from the lowest poses, by climbing from half-made bonds and by driving them. A second search with a learned potential proposed further paths. DFT followed the likeliest paths of the likeliest sorts, going by their tops and by how firmly their products are held. A product is its own path's, and a lower one may lie at another site. A saddle has a negative curvature in DFT, and was followed down on both sides. No barrier was searched for between the gas, the bound state and a path's own start. A lower path, or another reaction altogether, may exist.", "warnings": "The optimiser's points go through the program's interface for dynamics, which can warn of a trajectory's energy whenever the search jumps to an unrelated structure. A real change of electronic state at a given structure shows against its single point, and is then listed as a doubt.", "states": "All of these are r²SCAN+rVV10's, unless a key names another method. An atom's number is its place in the cell, and a bonded neighbour is any atom within about 1.3 times the sum of the covalent radii, which at a saddle can be a mere contact. Energies count from the surface before the step, with any arriving gas far away. An imaginary wavenumber is from DFT's curvature along a direction that the optimiser's model gave, so its size is a lower limit. A slab's gap and edges are those of the whole thin slab at its k-points, surface states and underside included, so they aren't the material's own. Where a molecule has no bound empty level, its LUMO is a state of its box. The dipole is the whole cell's, and is positive where its positive end is on top. Lists of vibrations hold the other atoms still, and so can give a smaller imaginary one. Positions are those of the molecule and the atoms that hold it, with the vacuum along +z."}, "known_errors": ["This method's transition states missed our check against measurements: r²SCAN+rVV10 put 18 of 19, mostly of small molecules on silicon and metals, lower against the gas than experiments do, and was off by 0.38 eV on average (76% of their mean size, or 3.7 decades in a rate at 250 °C), and rev-vdW-DF2 by 0.30 eV (59%). A second check judged r²SCAN+rVV10's mean errors by pass marks that we fixed beforehand. Its measurements are mostly of small molecules, and its desorptions mostly of weakly bound ones, near 200 K. The 55 free-energy barriers to desorption from metals were 22% off, mostly too high, which passes, but is no better than guessing one value for all (rev-vdW-DF2 was 30% off, mostly too low, and misses). Without Au and Ag r²SCAN+rVV10's error is 32%, which would miss. The 31 on bare oxides and graphite were 18% off, which passes (rev-vdW-DF2 was 29% off, and misses). The 20 prefactors of desorption were 1.5 decades off, mostly too high, which only just passes, but is no better than guessing one value for all. The 16 free-energy barriers to a first reaction on metals were 26% off, mostly too low, which misses (rev-vdW-DF2 was 26% off, mostly too low, and misses). The 14 free-energy barriers to a layer's decomposition on metals were 51% off, mostly too high, which misses, and is no better than guessing one value for all (rev-vdW-DF2 was 50% off, and misses). The worst was four times too high, in a perfect layer that left its fragments no free site, and 3 more layers gave no value. The 10 chances that a precursor reacts at a collision were 4.2 decades off, too high in 8, which misses, and is no better than guessing one value for all (rev-vdW-DF2 was 4.0 decades off, too high in 8, and misses). About half of those references are our estimates from the dose that saturates a face, whereas the calculation is for its best site. The 12 chances that H₂ or CH₄ reacts at a collision with a metal were 1.6 decades off, too high in 12, which passes (rev-vdW-DF2 was 1.0 decades off, too high in 10, and passes). The 43 full layers' densities were 27% off, which misses. On metals the outcome was right for 42 of 43 molecules that react on heating, and 18 of 27 that leave whole, which misses. Another 5 of its slowest cases hadn't ended. No rate was checked for a precursor of Mo, Ru or Hf, on a native oxide, or for any precursor on a layer.", "In r²SCAN+rVV10, 39 bound states moved by 0.02 eV on average (1% of the binding), and by 0.2 eV at most. The tops of 34 fastest reactions moved by 0.11 eV (11% of the barrier): four were lower by 0.1 to 0.5 eV, and three were higher, the worst by 0.8 and 1.2 eV. Once a slower reaction's top fell by 0.5 eV, which made it the fastest. Both searches share their potentials and their rules for sites, so they can miss the same path.", "Outside the rates, energies are electronic ones, extrapolated to no smearing, with no zero-point, thermal or entropy terms and no spin–orbit coupling. They hold for this slab and coverage, and the slab's size wasn't varied for this case.", "The face is one ideal slab, without steps, defects or impurities other than any that its description names, and it carries one such molecule in each cell.", "These are calculated steps on ideal slabs, and no forecast of whether or where a film grows, even where the methods agree. A rule that we built on such steps called 22 of 50 published cases of selective deposition rightly (44%), where always saying “no selectivity” gets 25.", "The SiOCH slab may not be in its lowest form. "], "doubts": ["This is one patch of 1.5 nm² of one glass, whose sites differ from each other and from other patches'. It has strained small rings, and hollows about 5 Å deep. Its methyls are all on top, where a real low-k film also has them inside, and often pores."], "binding": {"value": {"quantity": "adsorption energy, which is negative where it binds. With its sign turned it's the barrier to desorption, if none lies in the way of adsorption", "eV": {"r²SCAN+rVV10": -0.84, "HSE06-D3(BJ)": -0.88, "optB88-vdW": -0.98, "rev-vdW-DF2": -0.79, "ωB97M-V": -0.82}, "agreement": "The slab's 5 methods with dispersion agree on the sign, and span 0.19 eV, or 23% of r²SCAN+rVV10's value."}, "relaxed_poses_above_the_lowest_in_r²SCAN+rVV10_eV": "0.00, 0.00, 0.02, 0.02, 0.21, 0.23, 0.26. These are the relaxations' own energies, before any search for a lower magnetic state.", "held_by": "1 hydrogen bond between its N and the face's H", "shortest_distances_Å": {"its N to the face's H": 1.68}, "states": {"the surface alone": {"bonded_neighbours_Å": {"H107": "O106 0.96"}, "bader_charges_e": {"H107": 0.61}, "gap_eV": {"r²SCAN+rVV10": 6.29, "HSE06-D3(BJ)": 7.33}, "band_edges_from_the_vacuum_eV": {"r²SCAN+rVV10": {"highest_filled": -7.73, "lowest_empty": -1.43}, "HSE06-D3(BJ)": {"highest_filled": -8.57, "lowest_empty": -1.24}}, "dipole_e_Å": -0.13}, "the free molecule": {"bonded_neighbours_Å": {"Si110": "N124 1.73, C111 1.87, C115 1.87, C119 1.88", "C123": "H126 1.09, H127 1.10, H128 1.10, N124 1.45", "N124": "C123 1.45, C125 1.45, Si110 1.73"}, "bader_charges_e": {"Si110": 3.02, "C123": 0.4, "N124": -1.51}, "homo_lumo_gap_eV": {"r²SCAN+rVV10": 4.76, "HSE06-D3(BJ)": 5.12}}, "the bound molecule": {"bonded_neighbours_Å": {"H107": "O106 1.01", "Si110": "N124 1.77, C115 1.86, C111 1.87, C119 1.87", "C123": "H126 1.09, H127 1.09, H128 1.10, N124 1.46", "N124": "C125 1.46, C123 1.46, Si110 1.77"}, "bader_charges_e": {"H107": 0.63, "Si110": 3.0, "C123": 0.37, "N124": -1.48, "sum over the atoms from the gas": 0.08}, "gap_eV": {"r²SCAN+rVV10": 4.73, "HSE06-D3(BJ)": 5.56}, "dipole_e_Å": 0.29}}, "vibrations": {"method": "r²SCAN+rVV10, harmonic, with imaginary wavenumbers written as negative", "moving_atoms": "C5H16NSi", "zero_point_energy_less_the_reactants_eV": 0.05, "wavenumbers_per_cm": [3123, 3109, 3107, 3098, 3097, 3096, 3093, 3092, 3046, 3041, 3020, 3017, 3015, 2969, 2959, 2744, 1513, 1495, 1492, 1478, 1466, 1457, 1455, 1451, 1443, 1440, 1438, 1431, 1283, 1279, 1274, 1267, 1185, 1168, 1142, 1115, 1071, 970, 936, 861, 857, 851, 768, 754, 692, 686, 674, 663, 584, 397, 357, 327, 262, 244, 227, 222, 215, 202, 180, 168, 161, 137, 100, 77, 64, 54, 45, 39, 26]}, "positions_Å": "O106 11.26 0.94 15.80; H107 11.32 0.29 16.57; Si110 10.24 -1.38 18.57; C111 8.80 -0.22 18.35; H112 8.69 0.06 17.30; H113 7.87 -0.70 18.67; H114 8.90 0.70 18.93; C115 10.01 -2.92 17.56; H116 9.04 -3.36 17.77; H117 10.77 -3.67 17.77; H118 10.05 -2.72 16.48; C119 10.44 -1.82 20.38; H120 11.31 -2.46 20.54; H121 9.56 -2.37 20.74; H122 10.55 -0.93 21.01; C123 12.10 0.63 18.77; N124 11.68 -0.54 17.99; C125 12.84 -1.35 17.61; H126 11.23 1.24 19.02; H127 12.78 1.25 18.17; H128 12.61 0.35 19.69; H129 12.53 -2.20 17.02; H130 13.39 -1.71 18.49; H131 13.53 -0.75 17.01"}, "reactions": [{"sort": "exchange of its NMe₂ with the face's O–H", "equation": "O–H* + SiMe₃(NMe₂) → O–SiMe₃* + HNMe₂", "reacting_bonds": {"where_the_path's_search_began": "at an OH bonded to one Si, with that group's own hydrogen", "bonds_to_form": ["H107–N124", "Si110–O106"], "bonds_to_break": ["O106–H107"], "bonds_free_to_break_or_stay": ["Si110–N124"]}, "outcome": "One saddle was found on the path.", "values": [{"quantity": "barrier, from the bound molecule to the highest saddle", "eV": {"r²SCAN+rVV10": 0.56, "HSE06-D3(BJ)": 0.58, "optB88-vdW": 0.49, "rev-vdW-DF2": 0.52, "ωB97M-V": 0.5}, "agreement": "The slab's 5 methods with dispersion span 0.09 eV, or 16% of r²SCAN+rVV10's value."}, {"quantity": "energy of the highest saddle, from the reactants apart", "eV": {"r²SCAN+rVV10": -0.28, "HSE06-D3(BJ)": -0.3, "optB88-vdW": -0.49, "rev-vdW-DF2": -0.27, "ωB97M-V": -0.32}, "agreement": "The slab's 5 methods with dispersion agree on the sign, and span 0.22 eV, or 79% of r²SCAN+rVV10's value."}, {"quantity": "reaction energy with all the products on the surface, from the reactants apart", "eV": {"r²SCAN+rVV10": -1.41, "HSE06-D3(BJ)": -1.53, "optB88-vdW": -1.62, "rev-vdW-DF2": -1.33, "ωB97M-V": -1.47}, "agreement": "The slab's 5 methods with dispersion agree on the sign, and span 0.29 eV, or 21% of r²SCAN+rVV10's value."}, {"quantity": "reaction energy with the by-product in the gas, from the reactants apart", "eV": {"r²SCAN+rVV10": -1.0, "HSE06-D3(BJ)": -1.07, "optB88-vdW": -1.06, "rev-vdW-DF2": -0.93, "ωB97M-V": -1.02}, "agreement": "The slab's 5 methods with dispersion agree on the sign, and span 0.14 eV, or 14% of r²SCAN+rVV10's value."}, {"quantity": "desorption energy of the by-product, which includes the surface's relaxation afterwards, with no barrier searched for", "eV": {"r²SCAN+rVV10": 0.41, "HSE06-D3(BJ)": 0.46, "optB88-vdW": 0.57, "rev-vdW-DF2": 0.4, "ωB97M-V": 0.45}, "agreement": "The slab's 5 methods with dispersion agree on the sign, and span 0.17 eV, or 41% of r²SCAN+rVV10's value."}], "notes": ["Where two minima follow each other on the path, the saddle between them wasn't located. They can differ in conformation or in bonding."], "states": [{"state": "the path's start", "is": "a minimum", "energy_eV": -0.77, "lengths_Å": {"H107–N124": 1.69, "Si110–O106": 3.38, "O106–H107": 1.01, "Si110–N124": 1.77}, "bonded_neighbours_Å": {"O106": "H107 1.01, Si71 1.59", "H107": "O106 1.01", "Si110": "N124 1.77, C115 1.86, C111 1.86, C119 1.87", "N124": "C123 1.46, C125 1.46, Si110 1.77"}, "bader_charges_e": {"O106": -1.52, "H107": 0.64, "Si110": 3.0, "N124": -1.48, "sum over the atoms from the gas": 0.08}, "gap_eV": {"r²SCAN+rVV10": 4.59, "HSE06-D3(BJ)": 5.45}, "dipole_e_Å": 0.17}, {"state": "the saddle", "is": "a saddle", "energy_eV": -0.28, "lengths_Å": {"H107–N124": 1.05, "Si110–O106": 2.31, "O106–H107": 1.65, "Si110–N124": 1.9}, "angles_deg": {"O106–H107–N124": 129, "Si110–N124–H107": 95, "H107–O106–Si110": 67, "N124–Si110–O106": 70}, "imaginary_wavenumber_per_cm": 86, "bonded_neighbours_Å": {"O106": "Si71 1.56", "H107": "N124 1.05", "Si110": "C115 1.86, C111 1.87, C119 1.90, N124 1.90", "N124": "H107 1.05, C123 1.47, C125 1.48, Si110 1.90"}, "bader_charges_e": {"O106": -1.6, "H107": 0.51, "Si110": 2.98, "N124": -1.35}, "gap_eV": {"r²SCAN+rVV10": 5.21, "HSE06-D3(BJ)": 6.09}, "dipole_e_Å": 0.35}, {"state": "intermediate 1", "is": "a minimum", "energy_eV": -0.44, "lengths_Å": {"H107–N124": 1.02, "Si110–O106": 1.83, "O106–H107": 2.05, "Si110–N124": 2.05}}, {"state": "the path's end", "is": "a minimum", "energy_eV": -1.41, "lengths_Å": {"H107–N124": 1.01, "Si110–O106": 1.67, "O106–H107": 3.06, "Si110–N124": 3.83}, "bonded_neighbours_Å": {"O106": "Si71 1.60, Si110 1.67", "H107": "N124 1.01", "Si110": "O106 1.67, C119 1.85, C111 1.86, C115 1.87", "N124": "H107 1.01, C123 1.45, C125 1.45"}, "bader_charges_e": {"O106": -1.69, "H107": 0.35, "Si110": 3.05, "N124": -1.04}, "gap_eV": {"r²SCAN+rVV10": 3.88, "HSE06-D3(BJ)": 4.83}, "dipole_e_Å": -0.07}, {"state": "the surface after the step", "is": "a minimum", "lengths_Å": {"Si110–O106": 1.65}, "bonded_neighbours_Å": {"O106": "Si71 1.60, Si110 1.65", "Si110": "O106 1.65, C119 1.86, C115 1.86, C111 1.86"}, "bader_charges_e": {"O106": -1.69, "Si110": 3.06}, "gap_eV": {"r²SCAN+rVV10": 5.86, "HSE06-D3(BJ)": 6.73}, "band_edges_from_the_vacuum_eV": {"r²SCAN+rVV10": {"highest_filled": -7.04, "lowest_empty": -1.18}, "HSE06-D3(BJ)": {"highest_filled": -7.71, "lowest_empty": -0.98}}, "dipole_e_Å": 0.06}, {"state": "the leaving gas", "is": "a molecule of C₂H₇N", "lengths_Å": {"H107–N124": 1.01}, "bonded_neighbours_Å": {"H107": "N124 1.01", "N124": "H107 1.01, C123 1.45, C125 1.45"}, "bader_charges_e": {"H107": 0.34, "N124": -1.03}, "homo_lumo_gap_eV": {"r²SCAN+rVV10": 5.15, "HSE06-D3(BJ)": 5.6}}], "vibrations_at_its_top": {"method": "r²SCAN+rVV10, harmonic, with imaginary wavenumbers written as negative", "moving_atoms": "C5H16NOSi", "zero_point_energy_less_the_reactants_eV": 0.12, "wavenumbers_per_cm": [3157, 3148, 3127, 3124, 3119, 3115, 3108, 3104, 3088, 3077, 3045, 3037, 3027, 3024, 3005, 2979, 1518, 1507, 1503, 1487, 1474, 1463, 1458, 1452, 1448, 1444, 1442, 1433, 1427, 1280, 1273, 1267, 1261, 1230, 1137, 1117, 1067, 1043, 945, 894, 865, 843, 832, 794, 724, 719, 699, 670, 629, 545, 447, 341, 325, 318, 282, 269, 249, 242, 227, 211, 207, 186, 175, 140, 121, 102, 70, 58, 34, 26, 16, -91]}, "positions_Å": {"the saddle": "Si71 10.38 0.73 14.57; O106 11.31 0.91 15.82; H107 12.84 1.41 16.16; Si110 11.97 0.42 17.98; C111 10.57 1.59 18.36; H112 9.65 1.20 17.92; H113 10.43 1.74 19.43; H114 10.73 2.57 17.89; C115 11.62 -1.32 17.43; H116 10.56 -1.43 17.23; H117 11.92 -2.06 18.17; H118 12.12 -1.56 16.49; C119 12.86 0.21 19.64; H120 13.76 -0.39 19.59; H121 12.17 -0.32 20.31; H122 13.10 1.16 20.13; C123 13.87 2.53 17.61; N124 13.40 1.25 17.03; C125 14.54 0.36 16.73; H126 13.02 3.18 17.80; H127 14.54 3.02 16.90; H128 14.40 2.34 18.53; H129 14.16 -0.55 16.26; H130 15.06 0.10 17.65; H131 15.23 0.85 16.05", "the surface after the step": "Si71 10.33 0.72 14.50; O106 11.25 0.90 15.79; Si110 11.50 0.43 17.35; C111 9.90 0.64 18.29; H112 9.11 0.04 17.85; H113 10.01 0.33 19.33; H114 9.58 1.68 18.28; C115 12.03 -1.36 17.34; H116 11.30 -1.99 16.83; H117 12.15 -1.75 18.36; H118 12.99 -1.48 16.83; C119 12.83 1.53 18.03; H120 13.75 1.44 17.44; H121 13.08 1.28 19.06; H122 12.52 2.58 18.00"}}], "rates": {"about": "Rates are by transition-state theory, from each named method's energies on r²SCAN+rVV10's structures, with a value for each temperature. The spread is the range of the methods' logarithms. rev-vdW-DF2 and optB88-vdW are close kin, so their agreement shows little. Gases are ideal, with their translation, rigid rotation, symmetry number and spin. Calculated vibrations are r²SCAN+rVV10's harmonic ones, of the whole molecule and of the surface's light atoms that it engages. A small imaginary one counts as real, and any under 50 cm⁻¹ is raised to that. Every site is taken to cover 0.2 nm², to match the calculated one, to ignore its neighbours and to trap each molecule that strikes it while it's empty. Desorption follows from that by detailed balance. “At once” marks a constant over kT/h, about 10¹³ s⁻¹, where this theory fails and no spread is given. A reaction's rate is how fast an unreacted site is converted for good, if that were its only reaction. A product can fall back until its by-product leaves, or until a further step uses it up, which is assumed to take a second. Only the time that a site spends unreacted is counted, so a rate can exceed that step's. The rate includes the wait for a molecule, so it can't exceed the collisions, and methods that all reach that limit may still differ on the barrier. Tunnelling, other conformers and a weakly bound molecule's free gliding are left out, so the spread isn't the whole error. These are single steps on an ideal face, and not rates of growth.", "celsius": [150, 250, 350, 450], "gas_pressure_Pa": 10, "log10_collisions_with_a_site_per_second": [4.4, 4.3, 4.3, 4.3], "the_whole_molecule": {"vibrations": "calculated", "entropy_of_adsorption_J_per_mol_K_at_250_C_and_1_bar": -193, "desorption": {"log10_prefactor_per_second_at_250_C": 18.2, "arrhenius_activation_energy_eV_at_250_C": {"r²SCAN+rVV10": 0.74, "rev-vdW-DF2": 0.69, "optB88-vdW": 0.88, "HSE06-D3(BJ)": 0.78, "ωB97M-V": 0.72}, "log10_rate_constant_per_second": {"r²SCAN+rVV10": [9.3, 11.0, 12.2, 13.0], "rev-vdW-DF2": [9.9, 11.5, 12.6, "at once"], "optB88-vdW": [7.6, 9.7, 11.0, 12.0], "HSE06-D3(BJ)": [8.8, 10.6, 11.8, 12.7], "ωB97M-V": [9.5, 11.2, 12.3, 13.1], "spread": [2.3, 1.8, 1.6, null]}}, "log10_share_of_sites_taken_if_it_did_not_react": {"r²SCAN+rVV10": [-5.0, -6.7, -7.9, -8.7], "rev-vdW-DF2": [-5.5, -7.2, -8.3, -9.0], "optB88-vdW": [-3.3, -5.3, -6.7, -7.7], "HSE06-D3(BJ)": [-4.5, -6.3, -7.5, -8.4], "ωB97M-V": [-5.2, -6.9, -8.0, -8.8], "spread": [2.2, 1.9, 1.6, 1.3]}}, "reactions": [{"equation": "O–H* + SiMe₃(NMe₂) → O–SiMe₃* + HNMe₂", "vibrations": "calculated", "over_its_transition_state_from_the_bound_molecule": {"log10_prefactor_per_second_at_250_C": 11.9, "arrhenius_activation_energy_eV_at_250_C": {"r²SCAN+rVV10": 0.62, "rev-vdW-DF2": 0.58, "optB88-vdW": 0.55, "HSE06-D3(BJ)": 0.64, "ωB97M-V": 0.56}, "log10_rate_constant_per_second": {"r²SCAN+rVV10": [4.6, 6.0, 6.9, 7.6], "rev-vdW-DF2": [5.0, 6.3, 7.2, 7.9], "optB88-vdW": [5.3, 6.6, 7.4, 8.1], "HSE06-D3(BJ)": [4.3, 5.7, 6.7, 7.4], "ωB97M-V": [5.2, 6.5, 7.4, 8.0], "spread": [1.0, 0.9, 0.7, 0.7]}}, "log10_reverse_rate_constant_per_second": {"r²SCAN+rVV10": [-3.0, -0.4, 1.4, 2.7], "rev-vdW-DF2": [-2.2, 0.3, 2.0, 3.2], "optB88-vdW": [-3.1, -0.5, 1.3, 2.6], "HSE06-D3(BJ)": [-4.2, -1.3, 0.6, 2.0], "ωB97M-V": [-3.2, -0.6, 1.2, 2.5], "spread": [2.0, 1.6, 1.4, 1.2]}, "desorption_of_its_by_product": {"log10_prefactor_per_second_at_250_C": 15.7, "arrhenius_activation_energy_eV_at_250_C": {"r²SCAN+rVV10": 0.3, "rev-vdW-DF2": 0.29, "optB88-vdW": 0.46, "HSE06-D3(BJ)": 0.35, "ωB97M-V": 0.34}, "log10_rate_constant_per_second": {"r²SCAN+rVV10": [12.1, 12.8, "at once", "at once"], "rev-vdW-DF2": [12.2, 12.9, "at once", "at once"], "optB88-vdW": [10.2, 11.3, 12.0, 12.5], "HSE06-D3(BJ)": [11.5, 12.3, 12.9, "at once"], "ωB97M-V": [11.6, 12.4, 12.9, "at once"], "spread": [2.0, 1.6, null, null]}}, "log10_chance_that_a_colliding_molecule_reacts_before_it_leaves": {"r²SCAN+rVV10": [-4.8, -5.1, -5.2, -5.4], "rev-vdW-DF2": [-4.9, -5.2, -5.3, -5.4], "optB88-vdW": [-2.3, -3.1, -3.6, -3.9], "HSE06-D3(BJ)": [-4.5, -4.9, -5.1, -5.2], "ωB97M-V": [-4.3, -4.7, -4.9, -5.1], "spread": [2.6, 2.1, 1.7, 1.5]}, "log10_rate_per_site_per_second": {"r²SCAN+rVV10": [-0.4, -0.7, -1.0, -1.1], "rev-vdW-DF2": [-0.5, -0.8, -1.0, -1.2], "optB88-vdW": [2.0, 1.2, 0.7, 0.3], "HSE06-D3(BJ)": [-0.2, -0.6, -0.8, -1.0], "ωB97M-V": [0.1, -0.4, -0.6, -0.8], "spread": [2.5, 2.0, 1.7, 1.5]}}]}, "run_times": ["placing of the adsorbate's starts, by geometry alone: 5 s on 4 vCPUs (Intel Xeon).", "relaxations with a learned potential, and not DFT, 2 runs (131 atoms): 2 to 51 s each on one shared H100.", "anneals by molecular dynamics, and relaxations with a learned potential, and not DFT, 2 runs (121 to 131 atoms): 47 to 51 s each on one shared H100.", "search for poses with the learned potential PET-MAD-S 1.6.0 and D3 (131 atoms): 1,528 s on 16 vCPUs (AMD EPYC).", "r²SCAN+rVV10 relaxation, with the learned potential PET-MAD choosing the steps, 12 runs (109 to 131 atoms): 39 to 90 s each on 16 vCPUs (AMD EPYC).", "r²SCAN+rVV10 single point, with a search for lower electronic states, 10 runs (109 to 131 atoms): 44 to 76 s each on 16 vCPUs (AMD EPYC).", "r²SCAN+rVV10 relaxation of a molecule in the DFT code, with the learned potential PET-MAD choosing the steps, 2 runs (10 to 22 atoms): 17 to 37 s each on 8 vCPUs (AMD EPYC).", "r²SCAN+rVV10 single point of a molecule in the DFT code, with a search for lower electronic states, 2 runs (10 to 22 atoms): 19 to 38 s each on 8 vCPUs (AMD EPYC).", "search for the step's paths with the learned potential PET-MAD and D3(BJ) (131 atoms): 2,463 s on 16 vCPUs (AMD EPYC).", "first guesses at the step's saddles with the learned potential PET-MAD and D3(BJ) (131 atoms): 586 s on 16 vCPUs (AMD EPYC).", "searches for saddles and their ends with a learned potential, and not DFT, 3 runs (131 atoms): 34 to 84 s each on one shared H100.", "turning groups about their bonds, with no energies: 2 s on 4 vCPUs (AMD EPYC).", "checks of the proposed structures with the learned potential PET-MAD and D3(BJ) (131 atoms): 216 s on 8 vCPUs (AMD EPYC).", "r²SCAN+rVV10 search for saddles and their ends in the DFT code, with the learned potential PET-MAD choosing the steps, 2 runs (131 atoms): 220 to 646 s each on 16 vCPUs (AMD EPYC).", "rev-vdW-DF2 single point of a molecule in the DFT code, with a search for lower electronic states, 2 runs (10 to 22 atoms): 15 to 22 s each on 8 vCPUs (AMD EPYC).", "optB88-vdW single point of a molecule in the DFT code, with a search for lower electronic states, 2 runs (10 to 22 atoms): 15 to 22 s each on 8 vCPUs (AMD EPYC).", "HSE06-D3(BJ) single point of a molecule in the DFT code, with a search for lower electronic states (22 atoms): 11 s on one H200.", "ωB97M-V single point of a molecule in the DFT code, with a search for lower electronic states (22 atoms): 17 s on one H200.", "HSE06-D3(BJ) single point of a molecule in the DFT code, with a search for lower electronic states (10 atoms): 17 s on 8 vCPUs (AMD EPYC).", "ωB97M-V single point of a molecule in the DFT code, with a search for lower electronic states (10 atoms): 45 s on 8 vCPUs (AMD EPYC).", "rev-vdW-DF2 single point, with a search for lower electronic states, 2 runs (109 to 131 atoms): 34 to 38 s each on 16 vCPUs (AMD EPYC).", "optB88-vdW single point, with a search for lower electronic states, 2 runs (109 to 131 atoms): 41 to 43 s each on 16 vCPUs (AMD EPYC).", "HSE06-D3(BJ) single point, with a search for lower electronic states, 2 runs (109 to 131 atoms): 16 to 22 s each on one H200.", "ωB97M-V single point, with a search for lower electronic states, 2 runs (109 to 131 atoms): 32 to 33 s each on one H200.", "rev-vdW-DF2 single points on 4 structures in the DFT code, with a search for lower electronic states (131 atoms): 152 s on 16 vCPUs (AMD EPYC).", "optB88-vdW single points on 4 structures in the DFT code, with a search for lower electronic states (131 atoms): 206 s on 16 vCPUs (AMD EPYC).", "HSE06-D3(BJ) single points on 4 structures in the DFT code, with a search for lower electronic states (131 atoms): 68 s on one H200.", "ωB97M-V single points on 4 structures in the DFT code, with a search for lower electronic states (131 atoms): 103 s on one H200.", "r²SCAN+rVV10 force constants by finite differences in the DFT code, 9 runs (109 to 131 atoms): 55 to 858 s each on 16 vCPUs (AMD EPYC).", "r²SCAN+rVV10 force constants by finite differences in the DFT code, 2 runs (10 to 22 atoms): 195 to 930 s each on 8 vCPUs (AMD EPYC)."]}